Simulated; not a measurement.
{"formula": "Ba3CaU2O9", "space_group": "P-3m1", "property": "Bader charges", "method": {"name": "r²SCAN+U (U = 1 eV on uranium), with Bader's analysis of the density", "program": "our DFT code", "known_error": "In our tests on over 100 crystals, our DFT code's and VASP's mean charges of an element differed by 0.01 e in the median, and by about 0.3 e at most, in perchlorates, where our DFT code's match a calculation with all the electrons."}, "notes": ["A Bader charge is not an oxidation state: in a salt it's usually smaller, and in an alloy it also counts how the atoms share the space.", "Our own script averages the atoms' charges, and gives any maximum of the density on a bond between two like atoms of a non-metal or metalloid to those atoms.", "The values leave out spin–orbit coupling.", "The remaining notes are on the crystal's structure and ground state.", "The ground state's moments on uranium are the spins alone, without the orbital moments that spin–orbit coupling brings. The real moments on uranium, and their order, may be quite different, or they may vanish.", "In our tests on UO₂, CeO₂ and CeF₃, the gap in r²SCAN+U was about 1 to 3 eV too narrow (against the measured gaps in Chen and Kaltsoyannis, J. Phys. Chem. C 126, 11426, 2022; Lukens et al., Chemical Science, 2023; and Itoh et al., Journal of Luminescence, 2009).", "With spin–orbit coupling a gap in r²SCAN+U is usually too narrow, so it needn't be nearer the real one than the gap without.", "r²SCAN+U can choose the wrong magnetic order, or give one to a crystal that really has none."], "values": {"mean_charges_e": {"Ba": 1.6, "Ca": 1.57, "U": 2.75, "O": -1.32}, "mean_basin_volumes_Å3": {"Ba": 25.0, "Ca": 10.9, "U": 14.8, "O": 15.2}}, "structure": {"cell": {"a": 6.191, "c": 7.605}, "sites": [["Ba", "1a", 0, 0, 0], ["Ba", "2d", "1/3", "2/3", 0.3518], ["Ca", "1b", 0, 0, 0.5], ["U", "2d", "1/3", "2/3", 0.8315], ["O", "3e", 0.5, 0, 0], ["O", "6i", 0.1738, 0.8262, 0.6739]], "relaxed_in": "r²SCAN+U (U = 1 eV on uranium)", "starting_structure": "a calculated one from the Alexandria database"}, "ground_state": {"method": "r²SCAN+U", "program": "our DFT code", "energy_above_hull_meV_per_atom": 0, "magnetic_order": "antiferromagnetic"}, "run_times": {"this_property": ["Our DFT code, r²SCAN+U single point with Bader charges (15 atoms, 144 k-points, spin-polarised): 3.1 min on 4 vCPUs (Intel Xeon)."]}}